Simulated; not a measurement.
{"formula": "TlBa2Cu2AmO7", "space_group": "Pmm2", "property": "Bader charges", "method": {"name": "r²SCAN+U (U = 3 eV on Cu), with Bader's analysis of the density", "program": "our DFT code", "known_error": "In our tests on over 100 crystals, our DFT code's and VASP's mean charges of an element differed by 0.01 e in the median, and by about 0.3 e at most, in perchlorates, where our DFT code's match a calculation with all the electrons."}, "notes": ["A Bader charge is not an oxidation state: in a salt it's usually smaller, and in an alloy it also counts how the atoms share the space.", "Our own script averages the atoms' charges, and gives any maximum of the density on a bond between two like atoms of a non-metal or metalloid to those atoms.", "Electrons between the atoms, as in an electride, count as an atom's unless the density has a maximum there.", "The values leave out spin–orbit coupling.", "The remaining notes are on the crystal's structure and ground state.", "Nearly all the compounds of Am from which the hull is built are copies of like elements' compounds, so a missing competing phase is likelier than usual.", "A partly filled 5f shell has several states in r²SCAN, and a calculation can end in one that is up to 0.1 eV per atom above the lowest, with another gap and another ranking of the magnetic orders. In our tests against measurement, r²SCAN bound trivalent americium too weakly, by about 0.8 eV for each Am atom, and tetravalent by 0.4. So it can make americium divalent where it really isn't.", "The ground state's moments on americium are the spins alone, without the orbital moments that spin–orbit coupling brings. In trivalent americium, the usual kind, the orbital moment cancels the spin, so americium may really have no moment.", "r²SCAN puts the filled 5f levels of americium too high and the empty ones too low, which can close a gap.", "r²SCAN+U can choose the wrong magnetic order, or give one to a crystal that really has none."], "caution": "The crystal's structure or ground state is in some doubt; see the notes after the results.", "values": {"mean_charges_e": {"Tl": 1.36, "Ba": 1.57, "Cu": 1.05, "Am": 2.11, "O": -1.24}, "mean_basin_volumes_Å3": {"Tl": 19.6, "Ba": 22.3, "Cu": 10.1, "Am": 15.9, "O": 13.0}}, "structure": {"cell": {"a": 3.89, "b": 12.555, "c": 3.914}, "sites": [["Tl", "1a", 0, 0, 0], ["Ba", "2h", 0.5, 0.2065, 0.4403], ["Cu", "2g", 0, 0.3681, 0.9405], ["Am", "1d", 0.5, 0.5, 0.4409], ["O", "1c", 0.5, 0, 0.3296], ["O", "2g", 0, 0.166, 0.9233], ["O", "2g", 0, 0.3822, 0.4405], ["O", "2h", 0.5, 0.3827, 0.9418]], "relaxed_in": "r²SCAN+U (U = 3 eV on Cu)", "starting_structure": "a guess, made by putting other elements into another crystal's structure, with its cell estimated from like compounds, by learned potentials and a fit to DFT's volumes"}, "ground_state": {"method": "r²SCAN+U", "program": "our DFT code", "energy_above_hull_meV_per_atom": 30, "magnetic_order": "antiferromagnetic"}, "notes_on_the_results": {"notes": ["The remaining notes are on the crystal's structure and ground state.", "The crystal comes out as a metal with its U, which suits insulators: a U favours moments, and an order of charges or orbitals that would open a gap can be missed.", "Spin–orbit coupling takes the ground state's density of states at the Fermi level from 0.11 to 0.37 per eV per atom."]}, "run_times": {"this_property": ["Our DFT code, r²SCAN+U single point with Bader charges (26 atoms, 243 k-points, spin-polarised): 5.3 min on 16 vCPUs (Intel Xeon)."]}}